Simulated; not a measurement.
{"formula": "Ge5Te4Se", "space_group": "I4/mmm", "property": "surface energy and work function", "of": {"face": "(3 1 0)", "termination": "Ge5Te4Se, with Ge5Te4Se at 1.32 Å beneath it as cut"}, "method": {"name": "r²SCAN+rVV10 on a slab", "program": "dft", "known_error": "In our r²SCAN tests, work functions were 0.2 eV too low on average and up to 0.7 (37 faces of 16 crystals), and five elements' mean surface energies within 21% of measurement; compounds' are untested."}, "notes": ["The surface stress is rough: in our test on one face of a metal, it went from 0.8 to 1.9 N/m with the mesh and the thickness.", "The cut breaks 12.4 Ge–Te (2.94 Å) and 3.1 Ge–Se (2.94 Å) bonds per nm², for the two new faces together.", "The slab is bare and stoichiometric. A learned potential (PET-OMat) chose its cut and starting positions, from which r²SCAN+rVV10 relaxed it, with its middle held. A reconstruction may have been missed, and no other thickness was tried.", "The values leave out spin–orbit coupling."], "caution": "Some of these results are doubtful; see the notes after them.", "structure": {"cell": {"a": 4.158, "c": 29.33}, "sites": [["Ge", "2a", 0, 0, 0], ["Ge", "4e", 0, 0, 0.2013], ["Ge", "4e", 0, 0, 0.4046], ["Te", "4e", 0, 0, 0.0994], ["Te", "4e", 0, 0, 0.3012], ["Se", "2b", 0, 0, 0.5]], "relaxed_in": "r²SCAN+rVV10", "starting_structure": "a calculated one from the Materials Project", "slab": {"atoms": 80, "thickness_A": 10.5, "surface_cell": {"a": 13.15, "b": 16.07, "gamma": 65.9}}}, "values": {"surface_energy_J_per_m2": 0.38, "work_function_eV": null, "tensile_surface_stress_averaged_over_directions_N_per_m": -0.2, "outer_atoms_move_out_from_slab_middle_A": {"Ge": {"least": -0.53, "greatest": -0.25}, "Te": -0.03, "Se": -0.36}}, "ground_state": {"method": "r²SCAN+rVV10", "program": "dft", "energy_above_hull_meV_per_atom": 70, "magnetic_order": "none"}, "notes_on_the_results": {"notes": ["The crystal has next to no gap, but the slab has one of 0.54 eV, and its Fermi level is taken at the middle of that. So its levels are unreliable, and aren't given as values.", "Relaxed in a learned potential, the crystal itself gains a little by distorting, which may have lowered this surface energy by up to 0.03 J/m².", "The atoms of so soft a crystal can stay where the learned potential left them, with forces under the limit, so the outer atoms' moves are unsure.", "The remaining notes are on the crystal's structure and ground state.", "In r²SCAN+rVV10, a gap as narrow as this crystal's is often half the real one, or less."]}, "run_times": {"this_property": ["The learned potential PET-OMat, first guess at the structure, which DFT may not use (10 atoms): 10 s on 4 vCPUs (AMD EPYC).", "The learned potential PET-OMat, screening and relaxations of candidate slabs, 4 runs (at most 128 atoms): from 40 s (1 face) to 5.2 min (14 faces) on 16 vCPUs (AMD EPYC), summing to 9.7 min.", "r²SCAN+rVV10 relaxation in a fixed cell, 7 runs (cell with vacuum): from 93 s (50 atoms, 14 k-points, 6 steps) to 6.9 min (100 atoms, 8 k-points, 5 steps) on 16 vCPUs, summing to 21 min.", "r²SCAN+rVV10 single point, 12 runs: from 36 s (10 atoms, 1,250 k-points) to 7.1 min (100 atoms, 15 k-points, cell with vacuum) on 16 vCPUs (AMD EPYC), summing to 29 min.", "r²SCAN+rVV10 single point with band energies, 6 runs (cell with vacuum): from 2.2 min (40 atoms, 39 k-points, bands at 14 k-points) to 9.5 min (100 atoms, 15 k-points, bands at 10 k-points) on 16 vCPUs (AMD EPYC), summing to 27 min.", "Together these used 23 vCPU-hours.", "These runs were for 7 cuts of its faces together."]}}